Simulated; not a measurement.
{"formula": "La3Cu2Ag4", "space_group": "C2/m", "property": "orbital make-up of the electronic states", "method": {"name": "r²SCAN, with Löwdin's projections of the states", "program": "our DFT code", "known_error": "In our tests on 61 crystals, our DFT code and VASP agreed within 0.05 eV on a centre and 1 point on a share nine times in ten, but another choice of orbitals often changes a share by 10 to 60% of itself, and typically moves a centre by 0.1 eV, or by 0.3 for an early metal's d and 0.7 for a metal's p."}, "notes": ["Our DFT code projects the states on free atoms' orbitals, made orthogonal by Löwdin's method, and our own script averages over energy, so counts and shares are approximate.", "A shell's centre is the mean energy of the middle 80% of its filled states, over all its element's atoms, and its marks are the means around their 10% and 90% points. Its count includes its share of the bonds, so a formally empty shell has one too.", "Energies are from the Fermi level, and states are counted down to −12 eV, or −17 for La 5d. A shell may have gaps between its marks, so its centre is a mean and needn't be a level. Weight in a distant band can pull a mark far out, and the centre too.", "Densities of states are of both spins, and are converged to about 5%, except beside narrow peaks and in dips. Those at the Fermi level are averaged over about 0.1 eV, so beside a steep edge they take in its tail.", "The rest of the states lies in shells that aren't named, such as most elements' outer s, or in no orbital, as between the atoms. Most metals' empty p shells aren't projected on, so their neighbours' counts and shares take in part of that weight.", "The d shell of La is wide enough to take in part of the neighbours' states, so its weight in the filled states and at the Fermi level can be too high.", "The f shell of La is empty in the free atom, so its count is mixed in from other states, and its weight in the filled states and at the Fermi level depends much on the projection."], "structure": {"cell": {"a": 11.101, "b": 4.602, "c": 8.882, "beta": 111.06}, "sites": [["La", "2a", 0, 0, 0], ["La", "4i", 0.3303, 0, 0.3399], ["Cu", "4i", 0.3943, 0, 0.7234], ["Ag", "4i", 0.0528, 0, 0.3799], ["Ag", "4i", 0.2815, 0, 0.9362]], "relaxed_in": "r²SCAN", "starting_structure": "a calculated one from the Alexandria database"}, "values": {"filled_shells": {"La 5d": {"electrons_per_atom": 2.3, "centre_eV": -2.08, "lower_mark_eV": -5.3, "upper_mark_eV": -0.2}, "La 4f": {"electrons_per_atom": 0.2, "centre_eV": -1.84, "lower_mark_eV": -5.4, "upper_mark_eV": -0.1}, "Cu 3d": {"electrons_per_atom": 9.7, "centre_eV": -2.82, "lower_mark_eV": -3.5, "upper_mark_eV": -2.5}, "Ag 4d": {"electrons_per_atom": 9.8, "centre_eV": -5.26, "lower_mark_eV": -5.9, "upper_mark_eV": -4.3}}, "states_at_the_fermi_level_per_eV_per_atom": 0.66, "mean_states_per_eV_per_atom_in_ranges_from_the_fermi_level": {"−1.5 to 0 eV": 0.44, "−0.3 to 0 eV": 0.75, "0 to 0.3 eV": 0.69, "0 to 1.5 eV": 0.93}, "shares_at_the_fermi_level_percent": {"La 5d": 57, "La 4f": 7, "Ag 4d": 3, "Cu 3d": 2, "the rest": 31}, "states_at_the_fermi_level_per_eV_per_atom_of_its_element": {"La 5d": 1.14, "La 4f": 0.14, "Cu 3d": 0.066, "Ag 4d": 0.037}}, "ground_state": {"method": "r²SCAN", "program": "our DFT code", "energy_above_hull_meV_per_atom": 25, "magnetic_order": "none"}, "notes_on_the_results": {"notes": ["Within 1.5 eV of the Fermi level the density of states, per eV and atom and averaged over about 0.1 eV, is highest (1.51) at +0.95 eV. It stays above half of that from +0.28 to +1.23 eV. Within 1.5 eV of the Fermi level it is lowest (0.26) at −0.75 eV."]}, "run_times": {"this_property": ["Our DFT code, r²SCAN single point with density of states (9 atoms, 405 k-points, 2,048-point k-mesh for the density of states): 54 s on 16 vCPUs (AMD EPYC)."]}}